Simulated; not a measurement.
{"formula": "LaY3Co2", "space_group": "C2/m", "property": "plasma frequency and Fermi velocity", "method": {"name": "r²SCAN", "program": "The DFT code and BoltzTraP2 26.3.1", "known_error": "In our tests on 28 metals, its plasma frequencies missed the measured ones by 13% in the median and were mostly too high, most of all in the magnets Fe and FeSn, at 1.7 and 2.6 times the measured."}, "notes": ["BoltzTraP2 interpolated the bands from 1397 irreducible k-points. The sums over the Fermi surface are at 300 K, without spin–orbit coupling. The plasma frequency is Drude's, unscreened. All electrons are taken to have one mean free path λ, which isn't calculated. Correlations that make electrons heavier are left out.", "These are the figures of the magnetic order that is given, and can change much with that order.", "The remaining notes are on the crystal's structure and ground state.", "r²SCAN puts the magnetic metals Cr, Fe and Co too low in energy beside many of their compounds, so one that has been made can seem unstable, most of all where that element is among its competing phases.", "r²SCAN can give a metal moments that are too large, or that the real one lacks, and can choose the wrong order."], "values": {"plasma_frequency_eV": 1.49, "rms_fermi_velocity_1e5_m_per_s": 1.77, "resistivity_times_mean_free_path_1e-16_ohm_m2": 41.9, "lowest_plasma_frequency_eV": 1.32, "highest_plasma_frequency_eV": 1.67, "resistivity_times_mean_free_path_along_best_axis_1e-16_ohm_m2": 35.6, "resistivity_times_mean_free_path_along_worst_axis_1e-16_ohm_m2": 50.7, "spin_polarisation_of_current_percent": 17}, "structure": {"cell": {"a": 17.115, "b": 3.727, "c": 12.297, "beta": 125.81}, "sites": [["La", "4i", 0.1588, 0, 0.2541], ["Y", "4i", 0.1535, 0, 0.7494], ["Y", "4i", 0.4134, 0, 0.0587], ["Y", "4i", 0.4175, 0, 0.5504], ["Co", "4i", 0.2349, 0, 0.0413], ["Co", "4i", 0.238, 0, 0.547]], "relaxed_in": "r²SCAN", "starting_structure": "a calculated one from the Alexandria database"}, "ground_state": {"method": "r²SCAN", "program": "dft", "energy_above_hull_meV_per_atom": 62, "magnetic_order": "ferrimagnetic"}, "notes_on_the_results": {"notes": ["The plasma frequency is 1.67 eV along b, 1.45 at 19° from the normal to the ab plane and 1.32 at 19° from a, with a root mean square of 1.49.", "The resistivity times λ is 35.6 × 10⁻¹⁶ Ω m² along b, 42.0 at 19° from [101] and 50.7 at 4° from [10−1], with a harmonic mean of 41.9.", "The mean plasma frequency is 1.14 eV for the majority spin and 0.96 eV for the minority spin, which add in squares. In these sums the two spins have 0.45 and 0.27 states per eV and atom, with root-mean-square velocities of 1.71 and 1.86 × 10⁵ m/s. With one relaxation time, the current's spin polarisation is 17%, in favour of the majority spin."]}, "run_times": {"this_property": ["r²SCAN single point with band energies, 9 runs (12 atoms, 300 k-points, spin-polarised): from 75 s to 1.8 min (both of those: bands at 320 k-points) on 16 vCPUs (AMD EPYC), summing to 14 min.", "BoltzTraP2, band interpolation and Boltzmann transport, 4 runs (12 atoms): from 5 s (19 bands, 88 irreducible k-points) to 11 s (20 bands, 1,397 irreducible k-points) on 4 vCPUs (AMD EPYC), summing to 27 s.", "Together these used 3.7 vCPU-hours."]}}